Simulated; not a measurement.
{"formula": "MoCr2Si", "space_group": "Ama2", "property": "orbital make-up of the electronic states", "method": {"name": "r²SCAN, with Löwdin's projections of the states", "program": "our DFT code", "known_error": "In our tests on 61 crystals, our DFT code and VASP agreed within 0.05 eV on a centre and 1 point on a share nine times in ten, but another choice of orbitals often changes a share by 10 to 60% of itself, and typically moves a centre by 0.1 eV, or by 0.3 for an early metal's d and 0.7 for a metal's p."}, "notes": ["Our DFT code projects the states on free atoms' orbitals, made orthogonal by Löwdin's method, and our own script averages over energy, so counts and shares are approximate.", "A shell's centre is the mean energy of the middle 80% of its filled states, over all its element's atoms, and its marks are the means around their 10% and 90% points. Its count includes its share of the bonds, so a formally empty shell has one too.", "Energies are from the Fermi level, and states are counted down to −17 eV. A shell may have gaps between its marks, so its centre is a mean and needn't be a level. Weight in a distant band can pull a mark far out, and the centre too.", "Densities of states are of both spins, and are converged to about 5%, except beside narrow peaks and in dips. Those at the Fermi level are averaged over about 0.1 eV, so beside a steep edge they take in its tail.", "The rest of the states lies in shells that aren't named, such as most elements' outer s, or in no orbital, as between the atoms. Most metals' empty p shells aren't projected on, so their neighbours' counts and shares take in part of that weight.", "The remaining notes are on the crystal's structure and ground state.", "r²SCAN puts the magnetic metals Cr, Fe and Co too low in energy beside many of their compounds, so one that has been made can seem unstable, most of all where that element is among its competing phases.", "r²SCAN can give a metal moments that are too large, or that the real one lacks, and can choose the wrong order."], "values": {"filled_shells": {"Mo 4d": {"electrons_per_atom": 5.4, "centre_eV": -3.16, "lower_mark_eV": -5.9, "upper_mark_eV": -1.1}, "Cr 3d": {"electrons_per_atom": 5.2, "centre_eV": -2.42, "lower_mark_eV": -4.8, "upper_mark_eV": -0.7}, "Si 3p": {"electrons_per_atom": 2.9, "centre_eV": -4.39, "lower_mark_eV": -6.2, "upper_mark_eV": -1.8}}, "states_at_the_fermi_level_per_eV_per_atom": 0.52, "mean_states_per_eV_per_atom_in_ranges_from_the_fermi_level": {"−1.5 to 0 eV": 0.73, "−0.3 to 0 eV": 0.51, "0 to 0.3 eV": 0.58, "0 to 1.5 eV": 0.9}, "shares_at_the_fermi_level_percent": {"Cr 3d": 67, "Mo 4d": 19, "Si 3p": 6, "the rest": 8}, "states_at_the_fermi_level_per_eV_per_atom_of_its_element": {"Mo 4d": 0.39, "Cr 3d": 0.69, "Si 3p": 0.13}}, "structure": {"cell": {"a": 4.635, "b": 6.623, "c": 6.627}, "sites": [["Mo", "4b", 0.25, 0.1257, 0], ["Cr", "4a", 0, 0, 0.3732], ["Cr", "4b", 0.25, 0.3722, 0.2474], ["Si", "4b", 0.25, 0.2413, 0.624]], "relaxed_in": "r²SCAN", "starting_structure": "a calculated one from the Open Quantum Materials Database"}, "ground_state": {"method": "r²SCAN", "program": "our DFT code", "energy_above_hull_meV_per_atom": 64, "magnetic_order": "antiferromagnetic"}, "notes_on_the_results": {"notes": ["Within 1.5 eV of the Fermi level the density of states, per eV and atom and averaged over about 0.1 eV, is highest (1.37) at −1.20 eV. Within 1.5 eV of the Fermi level it is lowest (0.41) at −0.90 eV."]}, "run_times": {"this_property": ["Our DFT code, r²SCAN single point with density of states (16 atoms, 288 k-points, 1,400-point k-mesh for the density of states, spin-polarised): 2.2 min on 16 vCPUs (Intel Xeon)."]}}